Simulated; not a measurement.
{"formula": "Ba2TiGe2O8", "space_group": "P4bm", "property": "Pockels effect", "method": {"name": "r²SCAN perturbation theory for χ⁽²⁾, the Raman tensors, the Born charges and the vibrations at Γ, in a clamped cell at 0 K and at low optical frequency", "program": "The DFT code, with our own scripts for combining those by Veithen, Gonze and Ghosez's formula", "known_error": "In our tests on ten bulk crystals with gaps over 1.5 eV in r²SCAN, a main entry was typically 16% from the measured one and 0.6 to 1.3 times it, but three or four times off against films of AlN and GaN, and other entries were rougher."}, "notes": ["r is in Voigt's notation, with x, y and z along a, b and c. Symmetry gives the entries that aren't listed, and all change sign in the inverted crystal.", "Each largest value is over all polarisations of the light and directions of the field. The field's sense, which isn't given, is the one that makes r positive, and its parts' signs follow that.", "A field E changes the refractive index n by −n³rE/2.", "The remaining notes are on the crystal's structure and ground state.", "A measured crystal that otherwise matches it is reported with a distortion to a lower symmetry, which the calculated one lacks.", "In a wide-gap oxide of Ti, V, Nb, Ta, Mo or W, the gap in r²SCAN is typically 0 to 15% below the measured edge of absorption, by our tests."], "structure": {"cell": {"a": 8.762, "c": 5.366}, "sites": [["Ba", "4c", 0.172, 0.672, 0], ["Ti", "2a", 0, 0, 0.4425], ["Ge", "4c", 0.3681, 0.8681, 0.4784], ["O", "2a", 0, 0, 0.7568], ["O", "2b", 0.5, 0, 0.3416], ["O", "4c", 0.3729, 0.8729, 0.7971], ["O", "8d", 0.0807, 0.1985, 0.3297]], "relaxed_in": "r²SCAN", "starting_structure": "a calculated one from the Materials Project"}, "values": {"largest_r_pm_per_V": 6.13, "largest_n3r_pm_per_V": 36.1, "largest_n3r_over_the_permittivity_along_the_field_pm_per_V": 2.05, "of_the_largest_r": {"light_polarised": "at θ = 47° from z, at any φ", "field": "at θ = 80° from z and at the light's φ", "electrons_part_pm_per_V": 1.28, "ions_part_pm_per_V": 4.85, "clamped_permittivity_along_the_field": 27.3, "vibrations_that_give_most": [{"frequency_cm-1": 35, "part_pm_per_V": 2.52, "kinetic_energy": "59% on Ba, 27% on O and 10% on Ge"}, {"frequency_cm-1": 292, "part_pm_per_V": 0.62, "kinetic_energy": "77% on O and 16% on Ge"}, {"frequency_cm-1": 225, "part_pm_per_V": 0.6, "kinetic_energy": "88% on O"}]}, "of_the_largest_n3r_over_the_permittivity": {"light_polarised": "at θ = 72° from z, at any φ", "field": "at θ = 13° from z and at the light's φ", "refractive_index": 1.819, "r_pm_per_V": 3.2, "electrons_part_pm_per_V": 1.16, "ions_part_pm_per_V": 2.04, "clamped_permittivity_along_the_field": 9.41, "vibrations_that_give_most": [{"frequency_cm-1": 118, "part_pm_per_V": 1.31, "kinetic_energy": "48% on Ba, 30% on O and 14% on Ti"}, {"frequency_cm-1": 508, "part_pm_per_V": -0.47, "kinetic_energy": "77% on O and 22% on Ge"}]}, "r_pm_per_V": {"r51": 6.03, "r13": 2.82, "r33": -0.79}, "electrons_parts_pm_per_V": {"r51": 1.23, "r13": 1.19, "r33": -0.54}, "ions_parts_pm_per_V": {"r51": 4.8, "r13": 1.63, "r33": -0.25}, "refractive_indices_for_light_polarised": {"across c": 1.823, "along c": 1.789}}, "ground_state": {"method": "r²SCAN", "program": "dft", "energy_above_hull_meV_per_atom": 9, "magnetic_order": "none"}, "notes_on_the_results": {"notes": ["The electrons' response keeps r²SCAN's own gap, which is about 4.6 eV on its k-mesh, though a mesh can miss the band edges. The cell is clamped, as above its acoustic resonances, so the part that a piezoelectric strain adds is left out.", "An assumed error of 0.06 eV/Å² in the force constants could change the largest r by about 0.85 pm/V.", "The product n³r is largest for about the same light and field as r."]}, "run_times": {"this_property": ["r²SCAN DFPT Raman tensors and χ⁽²⁾ with their ground state (26 atoms, 12 k-points, 36-point k-mesh for the density and further k-points of its own for the field's response): 85 s on 16 vCPUs (AMD EPYC).", "r²SCAN DFPT Γ-point phonons, permittivity and Born charges with their ground state (26 atoms, 24 k-points, further k-points of its own for the field's response): 95 s on 16 vCPUs (AMD EPYC).", "Together these used 48 vCPU-minutes."]}}